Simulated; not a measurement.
{"formula": "LaRuSiN", "space_group": "P4/nmm", "property": "optical response and colour of a metal", "method": {"name": "r²SCAN", "program": "dft", "known_error": "In our tests on 21 metals, its reflectance near 633 nm missed the measured one by 4 percentage points in the median, but by 19 to 28 in copper, TiN and AuAl₂, and in an earlier test by 38 in VN."}, "notes": ["The spectrum is that of independent particles, without local fields or spin–orbit coupling. The free electrons' damping isn't calculated, but taken as 0.1 eV. The transitions between bands are smeared by 0.1 eV, and their lifetimes, which would smooth peaks and dips, are left out.", "A reflectance is a flat surface's at normal incidence, and the colour is that of its mirror reflection in daylight. They and ε are means over polarisations. The film is free-standing and has that mean ε, and the sunlight is AM1.5G. The sphere is far smaller than the wavelength, and a value for a range is a mean over photon energy. The dip is the lowest clear local minimum from 390 to 750 nm, and its place is only rough.", "r²SCAN misplaces the f levels of La, so the transitions from or to them are unreliable.", "The lowest plasmon is taken as the first energy at which ε₁ rises through zero with an ε₂ under 2, or under 5 if that zero is sharp. The strongest peak of energy loss can lie far higher. Over 8 eV ε₁ often grazes zero, so the plasmon can be many eV wide, and another zero could have counted. Its energy hasn't been tested against measurement."], "structure": {"origin_choice": 2, "cell": {"a": 4.042, "c": 8.143}, "sites": [["La", "2c", 0.25, 0.25, 0.3389], ["Ru", "2a", 0.75, 0.25, 0], ["Si", "2c", 0.25, 0.25, 0.8525], ["N", "2c", 0.25, 0.25, 0.6346]], "relaxed_in": "r²SCAN", "starting_structure": "a calculated one from the Alexandria database"}, "values": {"unscreened_plasma_energy_of_free_electrons_eV": 2.48, "least_unscreened_plasma_energy_over_polarisations_eV": 2.4, "polarisation_of_plasmon_and_onset": "none, as they are those of the mean ε", "lowest_plasmon_eV": 14.75, "interband_onset_eV": null, "reflectance_percent": {"450 nm": 34, "550 nm": 37, "633 nm": 29, "650 nm": 28}, "permittivity_at_633_nm": {"ε1": 7.7, "ε2": 8.4}, "dip_in_reflectance": {"wavelength_nm": 680, "reflectance_percent": 27}, "interband_ε2": {"0.5 eV": 27, "0.75 eV": 46, "1 eV": 20, "1.25 eV": 11, "1.5 eV": 6.8, "2 eV": 8.7, "3 eV": 9.0, "5 eV": 7.4}, "colour_CIELAB": {"L*": 66, "a*": -7, "b*": 0, "C*": 7}, "sunlight_absorbed_by_an_opaque_piece_percent": 56, "daylight_through_a_10_nm_film_percent": 38, "width_of_hyperbolic_range_eV": 0.0, "absorption_of_a_small_sphere_in_water_um2_per_um3": {"400 to 700 nm": 13, "700 to 1350 nm": 12}, "mean_interband_ε2_from_800_to_2500_nm": 23}, "ground_state": {"method": "r²SCAN", "program": "dft", "energy_above_hull_meV_per_atom": 0, "magnetic_order": "none"}, "notes_on_the_results": {"notes": ["The free electrons' plasma energy is 2.48 eV (2.5 across c and 2.4 along c). The mean ε₁ first rises through zero at 0.45 eV, but with an ε₂ of 33 that is too damped to count as a plasmon. The lowest zero that is sharp, or has little loss, is the plasmon at 14.75 eV.", "Up to 8 eV, the mean ε₂ of the transitions between bands has local peaks of 51 at 0.7 eV, 12 at 2.3 eV and 8.1 at 4.5 eV. It is already over 1 at 0.3 eV, the lowest energy that is looked at, so no onset is given. A clear window, in which it stays under 1 just above the plasmon, is looked for only where the plasmon lies under 5 eV.", "At 633 nm, by axis, ε is 4.5 + 3.7i across c and 14 + 18i along c. Depending on the polarisation, it reflects 20% across c and 47% along c, a contrast of 27 points.", "Between 0.5 and 5 eV, a small sphere of it in water absorbs with its most prominent peak at 1.58 eV, where its cross-section for each volume is 24 μm² per μm³ and ε is −2.0 + 4.6i for the polarisation that absorbs most. By 5 eV that cross-section has risen further, to 42. The sphere's plasmon needs ε₁ near −3.5 and a small ε₂.", "From 0.69 eV to 1.68 eV, ε₁ is negative for one polarisation and positive for another, and that is the widest of several such stretches. But to count as hyperbolic it has to be larger in size than ε₂ in both, and no such range is 0.05 eV wide. Within that stretch it comes nearest at 1.34 eV, where ε is −7.6 + 7.9i across c and 9.5 + 9.7i along c."]}, "run_times": {"this_property": ["r²SCAN single point with independent-particle optics (8 atoms, 432 k-points, 75 empty bands, k·p interpolation between the k-points): 14 min on 4 vCPUs (AMD EPYC)."]}}